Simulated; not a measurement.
{"formula": "MoRhSi", "space_group": "Pnma", "property": "magnetic moments under pressure", "method": {"name": "r²SCAN, from cells of slightly less and more volume with the shape and atoms relaxed, at 0 K", "program": "dft", "known_error": "In our tests of r²SCAN on three strongly magnetic metals, the net moment's fall with pressure was within 12% of the measured one in two of them, but three times too small in YFe₂, and in 29 crystals whose d ln m/d ln V was 1 or more, another meta-GGA found no magnetic order in half, and typically differed by a factor of two in the rest."}, "notes": ["The remaining notes are on the crystal's structure and ground state.", "r²SCAN can give a metal moments that are too large, or that the real one lacks, and can choose the wrong order."], "caution": "The crystal's structure or ground state is in some doubt; see the notes after the results.", "values": {"log_moment_slope_with_log_volume": 4.3, "hydrostatic_bulk_modulus_GPa": 248}, "structure": {"cell": {"a": 6.207, "b": 3.792, "c": 7.109}, "sites": [["Mo", "4c", 0.0276, 0.25, 0.1687], ["Rh", "4c", 0.1459, 0.25, 0.5614], ["Si", "4c", 0.2645, 0.25, 0.8752]], "relaxed_in": "r²SCAN", "starting_structure": "a calculated one from the Alexandria database"}, "ground_state": {"method": "r²SCAN", "program": "dft", "energy_above_hull_meV_per_atom": 43, "magnetic_order": "antiferromagnetic", "kind_of_order_is_decided_in_this_method": false}, "notes_on_the_results": {"notes": ["With 2% less and more volume (steps of 0.02 in ln V), and the shape and atoms relaxed, in the same magnetic order, the pressure changes by +5.20 and −4.71 GPa, which is a bulk modulus of 248 GPa. Each 1% of volume changes a by 0.40%, b by 0.31% and c by 0.29%.", "The integral of the spin density's size, which is 0.27 μB per atom, changes by −8.19% when squeezed and by +9.03% when stretched, so d ln m/d ln V is 4.30.", "The remaining notes are on the crystal's structure and ground state.", "The magnetic order is undecided, since the lowest states are too close to rank with confidence."]}, "run_times": {"this_property": ["r²SCAN relaxation in a fixed cell, 6 runs (12 atoms, 540 k-points, spin-polarised): from 21 s (2 steps) to 92 s (5 steps) on 16 vCPUs, summing to 5.1 min."]}}